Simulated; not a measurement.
{"formula": "InGaAl2O6", "space_group": "C2/c", "property": "large polarons", "method": {"name": "r²SCAN, by Fröhlich's model and Feynman's solution of it, from the band masses, the Born charges and the vibrations at Γ", "program": "dft", "known_error": "In our tests on six simple semiconductors and halides, the electrons' coupling lay within 20% of the value that follows from measurements in five (listed by Devreese, arXiv:cond-mat/0004497) and was half of it in CuCl (whose measured phonon we took from memory), and holes, edges of d or f bands and compounds of Pb, Bi or Po weren't tested."}, "notes": ["Spin–orbit coupling is left out. Where an edge is made of the levels of In, other than s levels, it can change that carrier's mass severalfold, and the other values change with the mass.", "Masses are in electron masses, at the polar phonons' energy from each band edge, and α is the Fröhlich coupling. The model leaves out short-range forces, which can trap a carrier whatever its α.", "The remaining notes are on the crystal's structure and ground state.", "The gap of an oxide of Zn, Cd, In or tetravalent Sn in r²SCAN is often half the real one."], "values": {"electron_frohlich_coupling": 1.77, "electron_polaron_binding_meV": 117, "electron_polaron_mass_m_e": 0.5, "hole_frohlich_coupling": 4.14, "hole_polaron_binding_meV": 289, "hole_polaron_mass_m_e": null, "mean_longitudinal_polar_phonon_meV": 64}, "structure": {"cell": {"a": 8.796, "b": 10.137, "c": 5.746, "beta": 115.26}, "sites": [["In", "4e", 0, 0.1039, 0.25], ["Ga", "4e", 0, 0.8022, 0.25], ["Al", "8f", 0.1332, 0.4234, 0.1808], ["O", "8f", 0.109, 0.252, 0.0839], ["O", "8f", 0.1161, 0.4431, 0.4733], ["O", "8f", 0.1305, 0.073, 0.6706]], "relaxed_in": "r²SCAN", "starting_structure": "a calculated one from the Alexandria database"}, "ground_state": {"method": "r²SCAN", "program": "dft", "energy_above_hull_meV_per_atom": 104, "magnetic_order": "none"}, "notes_on_the_results": {"notes": ["ε∞ is 3.36 and ε₀ is 10.2, and 1/ε∞ − 1/ε₀, as a mean over directions, is 0.194. The longitudinal polar modes that screen most lie between 26 and 112 meV. One mean stands for them only roughly.", "Electrons, at Γ: the conductivity mass is 0.36, and α uses ⟨√m⟩² = 0.35. Summed over the polar modes, α is 1.77, and with a mean phonon of 64 meV the length √(ħ/2mω) is 12.9 Å. The polaron is bound by 117 meV, and its mass is 0.50.", "Holes, at Γ: the conductivity mass is 2.1, and α uses ⟨√m⟩² = 2.2. Summed over the polar modes, α is 4.14, and with a mean phonon of 66 meV the length √(ħ/2mω) is 5.2 Å. The polaron is bound by 289 meV, and its mass is 9.7. With the band's anisotropy, the coupling adds to the polaron's mass, to first order, as α = 6.33 would in a round band. By direction and band, the masses run from about 0.56 to 11 or more, so one mass stands for them only roughly. The polaron's mass counts as no value, since at so strong a coupling it rises steeply with any error in α, and the carrier may trap itself.", "Each band within 0.12 eV of an edge is calculated out to 0.4 Å⁻¹ from it, and interpolated smoothly between the calculated directions. The conductivity mass is from the carriers' mean squared speed in those bands, by Boltzmann's weights. Their kT is set to two fifths of the phonons' energy, so that a parabolic band's current would be carried at that energy.", "For the coupling and the range of masses, a band is taken as a parabola in each direction, which understates α and the polaron's mass where it flattens further out. Where it doesn't reach the phonons' energy, the parabola is fitted where it comes nearest to that, and is rough. In the coupling, a split-off band counts by its Boltzmann factor at 300 K, or is left out if it's over 0.04 eV away and flat in some direction. A polaron's mass is the conductivity mass times the factor that Feynman's whole solution gives for the ellipsoid that best fits its band."]}, "run_times": {"this_property": ["r²SCAN DFPT Γ-point phonons, permittivity and Born charges with their ground state (20 atoms, 75 k-points, further k-points of its own for the field's response): 84 s on 16 vCPUs (AMD EPYC).", "r²SCAN single point with band energies (20 atoms, 36 k-points, bands at 105 k-points): 11 s on 16 vCPUs (AMD EPYC).", "r²SCAN single point with band energies, 7 runs (20 atoms, 36 k-points): from 12 s (bands at 6 k-points) to 76 s (bands at 15 k-points) on 4 vCPUs, summing to 2.9 min.", "Together these used 37 vCPU-minutes."]}}